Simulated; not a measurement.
{"formula": "NiCu2Zn9", "space_group": "P-1", "property": "orbital make-up of the electronic states", "method": {"name": "r²SCAN, with Löwdin's projections of the states", "program": "our DFT code", "known_error": "In our tests on 61 crystals, our DFT code and VASP agreed within 0.05 eV on a centre and 1 point on a share nine times in ten, but another choice of orbitals often changes a share by 10 to 60% of itself, and typically moves a centre by 0.1 eV, or by 0.3 for an early metal's d and 0.7 for a metal's p."}, "notes": ["Our DFT code projects the states on free atoms' orbitals, made orthogonal by Löwdin's method, and our own script averages over energy, so counts and shares are approximate.", "A shell's centre is the mean energy of the middle 80% of its filled states, over all its element's atoms, and its marks are the means around their 10% and 90% points. Its count includes its share of the bonds, so a formally empty shell has one too.", "In our tests against measurement (in arXiv:1505.05245 and arXiv:2007.11150), r²SCAN put the d states of Zn and Cd 1.6 to 3.2 eV too high.", "Energies are from the Fermi level, and states are counted down to −12 eV, or −17 for Zn 3d. A shell may have gaps between its marks, so its centre is a mean and needn't be a level. Weight in a distant band can pull a mark far out, and the centre too.", "Densities of states are of both spins, and are converged to about 5%, except beside narrow peaks and in dips. Those at the Fermi level are averaged over about 0.1 eV, so beside a steep edge they take in its tail."], "caution": "Some of these results are doubtful; see the notes after them.", "values": {"filled_shells": {"Ni 3d": {"electrons_per_atom": 9.1, "centre_eV": -1.83, "lower_mark_eV": -3.1, "upper_mark_eV": -1.0}, "Cu 3d": {"electrons_per_atom": 9.8, "centre_eV": -3.57, "lower_mark_eV": -4.6, "upper_mark_eV": -2.7}, "Zn 3d": {"electrons_per_atom": 10.0, "centre_eV": -8.0, "lower_mark_eV": -8.7, "upper_mark_eV": -7.4}}, "states_at_the_fermi_level_per_eV_per_atom": 0.24, "mean_states_per_eV_per_atom_in_ranges_from_the_fermi_level": {"−1.5 to 0 eV": 0.36, "−0.3 to 0 eV": 0.26, "0 to 0.3 eV": 0.24, "0 to 1.5 eV": 0.26}, "shares_at_the_fermi_level_percent": {"Ni 3d": 13, "Cu 3d": 4, "Zn 3d": 2, "the rest": 81}, "states_at_the_fermi_level_per_eV_per_atom_of_its_element": {"Ni 3d": 0.38, "Cu 3d": 0.055, "Zn 3d": 0.006}}, "structure": {"cell": {"a": 4.593, "b": 4.577, "c": 7.806, "alpha": 73.77, "beta": 94.83, "gamma": 99.27}, "sites": [["Ni", "1a", 0, 0, 0], ["Cu", "2i", 0.2518, 0.9161, 0.5838], ["Zn", "1h", 0.5, 0.5, 0.5], ["Zn", "2i", -0.0011, 0.6735, 0.3322], ["Zn", "2i", 0.2454, 0.2381, 0.2532], ["Zn", "2i", 0.2415, 0.5823, 0.9171], ["Zn", "2i", 0.4952, 0.1598, 0.8369]], "relaxed_in": "r²SCAN", "starting_structure": "a calculated one from the Alexandria database"}, "ground_state": {"method": "r²SCAN", "program": "our DFT code", "energy_above_hull_meV_per_atom": 62, "magnetic_order": "none"}, "notes_on_the_results": {"notes": ["Within 1.5 eV of the Fermi level the density of states, per eV and atom and averaged over about 0.1 eV, is highest (0.59) at the lower end of that range. Within 1.5 eV of the Fermi level it is lowest (0.21) at +0.55 eV.", "The rest of the states lies in shells that aren't named, such as most elements' outer s, or in no orbital, as between the atoms. At the Fermi level it is so large that the named shells are a poor description. Most metals' empty p shells aren't projected on, so their neighbours' counts and shares take in part of that weight.", "The remaining notes are on the crystal's structure and ground state.", "The crystal's relaxation moved far from the starting structure."]}, "run_times": {"this_property": ["Our DFT code, r²SCAN single point with density of states (12 atoms, 320 k-points, 2,025-point k-mesh for the density of states): 70 s on 16 vCPUs (AMD EPYC)."]}}